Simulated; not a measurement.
{"formula": "V2Pd3", "space_group": "I4/mmm", "property": "surface energy and work function", "of": {"face": "(1 0 3)", "termination": "half a plane of Pd, with V at 0.50 Å, Pd at 1.04 Å and Pd at 1.47 Å beneath it as cut"}, "method": {"name": "r²SCAN on a slab", "program": "dft", "known_error": "In our r²SCAN tests on four faces of Fe and Ni, work functions were 0.25 to 1.0 eV too low, and Fe's mean surface energy matched measurement; other magnets' are untested."}, "notes": ["The slab was started in the crystal's magnetic order, and no other was tried at the face.", "The surface stress is rough: in our test on one face of a metal, it went from 0.8 to 1.9 N/m with the mesh and the thickness.", "The moments are sizes, for each element's outermost atoms, however deep those lie. Each is within a sphere whose radius is about 0.4 of its atom's shortest bond, so a change in that bond at the face changes the value by that alone.", "The cut leaves half of one plane on each side, and a face that ends in a whole plane can have very different values.", "The cut breaks 27.6 V–Pd (2.67 to 2.74 Å), 17.3 Pd–Pd (2.73 to 2.86 Å) and 6.9 V–V (2.73 Å) bonds per nm², for the two new faces together.", "The slab is bare and stoichiometric. A learned potential (PET-OMat) chose its cut and starting positions, from which r²SCAN relaxed it. A reconstruction may have been missed, and no other thickness was tried.", "The remaining notes are on the crystal's structure and ground state.", "r²SCAN can give a metal moments that are too large, or that the real one lacks, and can choose the wrong order.", "r²SCAN's large moments on V made several metals' volumes over 5% too large in our tests."], "caution": "The crystal's structure or ground state is in some doubt; see the notes after the results.", "values": {"surface_energy_J_per_m2": 1.93, "work_function_eV": 4.31, "tensile_surface_stress_averaged_over_directions_N_per_m": 1.2, "outer_atoms_move_out_from_slab_middle_A": {"Pd": -0.1}, "moment_within_spheres_of_topmost_atoms_μB": {"V": 2.17}, "their_moment_within_spheres_in_the_crystal_μB": {"V": 1.72}}, "structure": {"cell": {"a": 2.751, "c": 19.212}, "sites": [["V", "4e", 0, 0, 0.3998], ["Pd", "2a", 0, 0, 0], ["Pd", "4e", 0, 0, 0.1956]], "relaxed_in": "r²SCAN", "starting_structure": "a calculated one from the Alexandria database", "slab": {"atoms": 60, "thickness_A": 15.1, "surface_cell": {"a": 2.77, "b": 20.89, "gamma": 90.0}}}, "ground_state": {"method": "r²SCAN", "program": "dft", "energy_above_hull_meV_per_atom": 36, "magnetic_order": "antiferromagnetic"}, "notes_on_the_results": {"notes": ["Another cut of this face gives 1.92 J/m².", "The remaining notes are on the crystal's structure and ground state.", "In its magnetic order, a distortion strains the crystal by up to 0.8%, which is averaged out in the structure that is given."]}, "run_times": {"this_property": ["The learned potential PET-OMat, first guess at the structure, which DFT may not use (10 atoms): 8 s on 4 vCPUs (Intel Xeon).", "The learned potential PET-OMat, screening and relaxations of candidate slabs, 3 runs (at most 96 atoms): from 47 s (1 face) to 2.6 min (14 faces) on 16 vCPUs (AMD EPYC), summing to 4.4 min.", "r²SCAN relaxation in a fixed cell, 5 runs (spin-polarised, cell with vacuum): from 76 s (20 atoms, 91 k-points, 5 steps) to 6.1 min (30 atoms, 52 k-points, 5 steps) on 16 vCPUs (Intel Xeon), summing to 19 min.", "r²SCAN single point, 10 runs (spin-polarised): from 56 s (10 atoms, 1,440 k-points) to 7.7 min (30 atoms, 120 k-points, cell with vacuum) on 16 vCPUs (Intel Xeon), summing to 29 min.", "Together these used 14 vCPU-hours.", "These runs were for 5 cuts of its faces together."]}}